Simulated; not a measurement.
{"formula": "Bi5O7F", "space_group": "P-1", "property": "Bader charges", "method": {"name": "r²SCAN+rVV10, with Bader's analysis of the density", "program": "our DFT code", "known_error": "In our tests on over 100 crystals, our DFT code's and VASP's mean charges of an element differed by 0.01 e in the median, and by about 0.3 e at most, in perchlorates, where our DFT code's match a calculation with all the electrons."}, "notes": ["Sites are numbered by element in the order of the structure's list, and are given only where an element's atoms differ by 0.05 e or more.", "A Bader charge is not an oxidation state: in a salt it's usually smaller, and in an alloy it also counts how the atoms share the space.", "Our own script averages the atoms' charges, and gives any maximum of the density on a bond between two like atoms of a non-metal or metalloid to those atoms.", "The values leave out spin–orbit coupling.", "The remaining notes are on the crystal's structure and ground state.", "Without spin–orbit coupling, a wide gap in r²SCAN+rVV10 of an oxide of Bi is typically within about 10% of the measured edge of absorption.", "With spin–orbit coupling a gap in r²SCAN+rVV10 is usually too narrow, so it needn't be nearer the real one than the gap without."], "caution": "The crystal's structure or ground state is in some doubt; see the notes after the results.", "values": {"mean_charges_e": {"Bi": 1.9, "O": -1.24, "F": -0.83}, "charges_of_unlike_sites_e": {"Bi1": 2.0, "Bi2": 1.85, "Bi3": 1.86, "Bi4": 1.82, "Bi5": 1.96}, "mean_basin_volumes_Å3": {"Bi": 21.0, "O": 14.2, "F": 16.4}}, "structure": {"cell": {"a": 4.218, "b": 8.771, "c": 12.374, "alpha": 75.15, "beta": 87.28, "gamma": 86.99}, "sites": [["Bi", "2i", 0.2188, 0.0691, 0.3578], ["Bi", "2i", 0.2693, 0.6649, 0.5273], ["Bi", "2i", 0.2037, 0.2508, 0.7189], ["Bi", "2i", 0.243, 0.4358, 0.1441], ["Bi", "2i", 0.2326, 0.8646, 0.9212], ["O", "2i", 0.1817, 0.3316, 0.3161], ["O", "2i", 0.1889, 0.0014, 0.748], ["O", "2i", 0.2446, 0.8932, 0.5504], ["O", "2i", 0.2097, 0.2872, 0.5406], ["O", "2i", 0.2289, 0.6165, 0.9056], ["O", "2i", 0.3028, 0.7564, 0.3419], ["O", "2i", 0.2934, 0.1953, 0.1335], ["F", "2i", 0.5387, 0.8685, 0.0971]], "relaxed_in": "r²SCAN+rVV10", "starting_structure": "a calculated one from the Alexandria database"}, "ground_state": {"method": "r²SCAN+rVV10", "program": "our DFT code", "energy_above_hull_meV_per_atom": 47, "magnetic_order": "none"}, "notes_on_the_results": {"notes": ["The remaining notes are on the crystal's structure and ground state.", "The crystal's relaxation moved far from the starting structure."]}, "run_times": {"this_property": ["Our DFT code, r²SCAN+rVV10 single point with Bader charges (26 atoms, 108 k-points): 29 s on 16 vCPUs (AMD EPYC)."]}}